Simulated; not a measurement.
{"step": "Mo(N(CH3)2)4* → Mo(CH3NCH2)(N(CH3)2)3* + H*", "face": "Mo(321)", "about": "Part of a network of reactions for the thermal atomic layer deposition of Mo on itself. The slab was cut from the crystal at rev-vdW-DF2's lattice (a = 3.149 Å), and is 8.2 Å thick, with its lowest 45% of atoms held. It has narrow (110) terraces, between close-packed steps. In rev-vdW-DF2's tests of this slab with Cl, CO and an adatom, a finer k-mesh than the energies' moved an energy of adsorption by up to 0.02 eV (0.9%), a wider cell (where the site was the same) by 0.010 eV (0.5%), and more held layers by 0.007 eV (0.4%), where the percentages are of those energies' mean size.", "method": "Plane-wave PAW DFT in our DFT code. rev-vdW-DF2 made the structures and vibrations, from starts that learned potentials proposed, and r²SCAN+rVV10, optB88-vdW and RPBE are single points on those structures. optB88-vdW is close kin to rev-vdW-DF2, so their agreement shows little, and RPBE has no dispersion, so it binds large fragments too weakly. A star marks what is adsorbed. Each fragment is alone in its cell on a clean face, where a film that grows is crowded and rough. Energies are electronic, with no zero-point energy unless they say so. The slab is Mo99, with its lowest 45 atoms held, in a cell of 1.67 nm² by 27.5 Å, with a dipole correction. Its k-mesh is 2×2 shifted for structures and 2×2 shifted for energies, which are extrapolated from a Gaussian smearing of 0.2 eV. Each energy had a search for lower electronic states. rev-vdW-DF2's also tested for a magnet, and the other methods have spin only where it found one. Wavenumbers are with the slab held still, so by the reduced mass the stretch of a bond to one of its atoms is too low, by up to about half where that atom is much the lighter. Reactants and products are each at their lowest found, and apart, from runs that aren't among those timed here. For a metal complex that any cycle doses, a whole silane, H2, O2, O3 and N2O, that is only among the forms in which it lands from the gas. Free molecules and solids were relaxed in rev-vdW-DF2 too, in cells and meshes of their own, and each method has one cutoff for them and the slab. Atoms count as bonded within 1.22 times the sum of their covalent radii plus 0.1 Å, and hollows of different stacking aren't told apart.", "search": "The learned potential PET-MAD began 18 scans and 40 guesses with the bonds half made, and refined the lowest, which it also tried at 24 other places. Another learned potential climbed from 32 copies of the lowest tops. A second search began from a low pose of Mo(N(CH3)2)4* that DFT had relaxed, and DFT also tried pulling that apart. DFT tried 2 of the lowest paths, and a lower one may exist. Moves between sites and conformers are taken to be faster than the step. One calculator jumped between all these structures, which is the likely cause of any warning on its trajectory's energy.", "known_errors": ["Against 15 barriers of small molecules on Ru, Rh, Ir and NiAl, derived from measurements (three are those of functionals that match molecular beams, one of them RPBE), the mean absolute error was 0.41 eV (46% of the mean size) in rev-vdW-DF2, 0.50 (55%) in r²SCAN+rVV10, 0.35 (39%) in optB88-vdW and 0.16 (18%) in RPBE. On average rev-vdW-DF2 put the 7 from the gas 0.56 eV (77%) too low, the 5 splittings on the surface 0.29 eV (31%) too low and the 3 recombinations 0.28 eV (22%) too high. In rev-vdW-DF2, 29 differences between them of over 0.2 eV (0.87 on average) were 58% off, and 86% had the right sign. So rev-vdW-DF2 missed our pass mark (0.2 eV and 25%, with differences under 50% off and 85% right in sign). RPBE met it. Trends between faces are barely tested. No measured case had a halogen, a precursor or a large ligand, or was on Mo or a silicide.", "In all 26 whole reactions that were checked against tabulated enthalpies (of metal halides, carbonyls and RuO₄), all four methods put the way from the gaseous precursor to the film too far uphill, by a mean 1.6 to 1.9 eV a molecule (47% to 57% of the mean size). Their spread doesn't show this error, and how it's shared among the steps is unknown.", "A random 162 steps were searched again on PET-MAD alone, about three times as hard and from another seed. In rev-vdW-DF2 its top was over 0.1 eV lower (about 14% of a typical barrier) in 24, and that much higher in 11. Only 10 of the lower ones were converged saddles that lead to the products, and those were at most 0.5 eV lower.", "As a test of the program alone, VASP made r²SCAN+rVV10 single points on the same structures for 1099 steps of smaller fragments without spin. Its barriers differed from our DFT code's by a mean 0.004 eV (0.6% of their mean size), and by at most 0.03."], "outcome": "The top is a saddle that was converged on DFT's forces, with a negative curvature along its mode. DFT relaxations from its two sides gave the structures before and after it. Those could stop at 0.05 eV/Å, so either may be a shelf and no true minimum.", "top_above_the_reactants_eV": {"rev-vdW-DF2": 0.48, "r²SCAN+rVV10": 0.54, "optB88-vdW": 0.52, "RPBE": 0.57, "range": "0.09 eV, 17% of their mean size (0.06 eV without RPBE)"}, "top_above_the_free_molecule_eV": {"rev-vdW-DF2": -3.83, "r²SCAN+rVV10": -4.27, "optB88-vdW": -3.74, "RPBE": -0.37, "range": "3.90 eV, 128% of their mean size (0.53 eV without RPBE)", "signs": "agree"}, "reaction_energy_eV": {"rev-vdW-DF2": -0.79, "r²SCAN+rVV10": -0.91, "optB88-vdW": -0.81, "RPBE": -1.17, "range": "0.38 eV, 41% of their mean size (0.12 eV without RPBE)", "signs": "agree"}, "rates": {"about": "By transition-state theory, at kT/h over the highest in free energy of the top and the two sides, with no tunnelling, diffusion or count of equivalent paths. Where two fragments meet, a constant is per site, and is to be multiplied by both coverages. The adsorbate's atoms vibrate harmonically on a rigid slab, with imaginary modes and those under 50 cm⁻¹ raised to that, which understates the entropy of what is loosely bound.", "°C": [200, 300, 400], "forward": {"rev-vdW-DF2_zero_point_change_to_the_top_eV": -0.14, "rev-vdW-DF2_prefactor_over_the_top_at_300_°C_per_s": "6.9e+12", "log10_rate_constant_per_s": {"rev-vdW-DF2": [9.2, 9.9, 10.4], "r²SCAN+rVV10": [8.6, 9.4, 10.0], "optB88-vdW": [8.8, 9.5, 10.1], "RPBE": [8.2, 9.1, 9.7], "range": [1.0, 0.8, 0.7], "range_without_RPBE": [0.6, 0.5, 0.4]}}, "backward": {"rev-vdW-DF2_zero_point_change_to_the_top_eV": -0.04, "rev-vdW-DF2_prefactor_over_the_top_at_300_°C_per_s": "3.1e+12", "log10_rate_constant_per_s": {"rev-vdW-DF2": [-0.7, 1.7, 3.3], "r²SCAN+rVV10": [-2.4, 0.2, 2.0], "optB88-vdW": [-1.2, 1.2, 2.9], "RPBE": [-5.6, -2.4, -0.2], "range": [4.9, 4.1, 3.5], "range_without_RPBE": [1.7, 1.5, 1.3]}}, "from_the_gas": {"about": "Of an ideal gas that is trapped at every collision, and then either leaves or takes this step, on 15 sites a nm².", "collisions_per_site_and_s_at_10_Pa": [4900.0, 4400.0, 4100.0], "log10_chance_per_collision": {"rev-vdW-DF2": [0.0, 0.0, 0.0], "r²SCAN+rVV10": [0.0, 0.0, 0.0], "optB88-vdW": [0.0, 0.0, 0.0], "RPBE": [-3.9, -4.8, -5.3], "range": [3.9, 4.8, 5.3], "range_without_RPBE": [0.0, 0.0, 0.0]}}}, "in_rev-vdW-DF2": {"apart": {"Mo(N(CH3)2)4*": "Mo to 4 Mo; N to 1 Mo (×3); C to 1 Mo (×2)", "Mo(CH3NCH2)(N(CH3)2)3*": "Mo to 3 Mo; C to 2 Mo; N to 1 Mo (×3)", "H*": "H to 2 Mo"}, "along_the_path": {"before": {"eV_against_the_top_on_the_structures_mesh": -0.1, "parting_C25–H26_Å": 1.18, "bonded": "Mo to 4 Mo; N to 1 Mo (×3); C to 1 Mo; H to 1 Mo"}, "top": {"eV_against_the_top_on_the_structures_mesh": 0.0, "parting_C25–H26_Å": 1.45, "bonded": "Mo to 4 Mo; N to 1 Mo (×3); C to 1 Mo; H to 1 Mo"}, "after": {"eV_against_the_top_on_the_structures_mesh": -0.8, "parting_C25–H26_Å": 2.58, "bonded": "Mo to 4 Mo; N to 1 Mo (×3); C to 2 Mo; H to 3 Mo; H to 1 Mo"}}, "at_the_top": {"bonds_to_the_slab_Å": {"Mo1–Mo(s)": [2.59, 2.8, 2.96, 3.06], "N6–Mo(s)": [2.19], "N15–Mo(s)": [2.2], "N24–Mo(s)": [2.2], "C25–Mo(s)": [2.26], "H26–Mo(s)": [1.85]}, "own_bonds_Å": {"Mo1–N6": 2.27, "C2–N6": 1.47, "N6–C7": 1.48, "Mo1–N15": 2.3, "C11–N15": 1.47, "N15–C16": 1.47, "Mo1–N24": 2.15, "C20–N24": 1.48, "N24–C25": 1.43, "Mo1–N33": 2.0, "C29–N33": 1.43, "N33–C34": 1.46}, "bader_charge_e": -1.07, "bader_charges_e": {"Mo1": 1.13, "C2": 0.31, "N6": -1.08, "C7": 0.3, "C11": 0.28, "N15": -1.08, "C16": 0.3, "C20": 0.31, "N24": -1.11, "C25": 0.17, "C29": 0.33, "N33": -1.04, "C34": 0.31}, "work_function_eV": {"clean": 4.46, "with_it": 3.39}, "d_band_centre_of_the_bonded_atoms_when_clean_eV": -0.18, "largest_move_of_a_slab_atom_Å": 0.24, "wavenumbers_cm-1": "848i 57 64 75 84 102 107 125 140 144 152 163 173 179 187 202 219 228 235 242 254 262 270 279 303 307 334 341 356 363 380 385 420 433 442 475 493 508 510 590 868 891 893 897 913 986 988 1029 1037 1042 1054 1057 1078 1081 1084 1085 1087 1101 1105 1139 1145 1166 1170 1191 1210 1346 1348 1357 1370 1381 1384 1385 1390 1391 1396 1400 1409 1412 1420 1421 1428 1429 1434 1439 1446 1448 1449 1550 2625 2781 2784 2814 2855 2856 2866 2872 2873 2885 2897 2903 2907 2912 2918 2921 2922 2943 2945 2953 2975 3047 3091", "structure_Å": "Mo1 0.00 0.00 1.77; C2 -2.74 -1.47 2.40; H3 -2.46 -1.86 3.40; H4 -2.34 -2.18 1.65; H5 -3.85 -1.49 2.35; N6 -2.23 -0.11 2.18; C7 -2.77 0.67 3.32; H8 -2.46 1.72 3.28; H9 -2.42 0.24 4.28; H10 -3.87 0.64 3.32; C11 2.93 -1.21 2.06; H12 2.42 -2.07 1.59; H13 4.00 -1.22 1.76; H14 2.90 -1.34 3.16; N15 2.30 0.05 1.65; C16 3.10 1.10 2.31; H17 2.68 2.10 2.13; H18 3.14 0.93 3.41; H19 4.14 1.08 1.94; C20 0.51 2.47 3.52; H21 -0.21 2.63 4.34; H22 1.21 1.70 3.82; H23 1.07 3.41 3.36; N24 -0.23 2.07 2.30; C25 -1.13 3.09 1.87; H26 -0.92 3.76 0.60; H27 -1.00 4.04 2.41; H28 -2.19 2.83 1.77; C29 0.02 -3.19 2.37; H30 -0.53 -3.37 1.43; H31 1.04 -3.67 2.24; H32 -0.47 -3.74 3.20; N33 0.13 -1.79 2.64; C34 0.37 -1.52 4.05; H35 0.50 -0.44 4.24; H36 -0.47 -1.87 4.68; H37 1.29 -2.02 4.42; Mo(s) -0.34 -0.84 -0.65; Mo(s) 2.01 0.41 -0.51; Mo(s) -2.38 0.61 0.12; Mo(s) 0.07 2.27 0.13"}}, "notes": ["Whatever has over nine atoms other than H is in a wider cell than the rest. Each energy is taken against its own cell's clean slab."], "run_times": ["a search for a fragment's poses with the learned potential PET-MAD (136 atoms): 3,778 s on 16 vCPUs (Intel Xeon).", "a search for a step's saddles with the learned potential PET-MAD, 2 runs (136 atoms): 2,820 to 3,539 s each on 16 vCPUs (AMD EPYC).", "rev-vdW-DF2 search for a saddle and its ends in our DFT code, with the learned potential PET-MAD choosing the steps, 3 runs (136 atoms): 1,291 to 6,264 s each on 16 vCPUs (AMD EPYC, Intel Xeon).", "rev-vdW-DF2 relaxation of a slab in our DFT code (99 atoms): 82 s on 16 vCPUs (AMD EPYC).", "rev-vdW-DF2 single point on a slab in our DFT code, with a search for lower electronic states, 3 runs (99 to 136 atoms): 55 to 866 s each on 16 vCPUs (AMD EPYC).", "r²SCAN+rVV10 single point on a slab in our DFT code, with a search for lower electronic states, 2 runs (99 to 136 atoms): 239 to 534 s each on 16 vCPUs (AMD EPYC).", "optB88-vdW single point on a slab in our DFT code, with a search for lower electronic states, 2 runs (99 to 136 atoms): 105 to 196 s each on 16 vCPUs (AMD EPYC, Intel Xeon).", "RPBE single point on a slab in our DFT code, with a search for lower electronic states, 2 runs (99 to 136 atoms): 40 to 75 s each on 16 vCPUs (AMD EPYC).", "searches for saddles and their ends with a learned potential, and not DFT (136 atoms): 48 s on one shared H100.", "rev-vdW-DF2 force constants of an adsorbate by finite differences in our DFT code, 7 runs (136 atoms): 1,154 to 1,948 s each on 16 vCPUs (AMD EPYC, Intel Xeon)."]}